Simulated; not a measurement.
{"formula": "ZrSe2IBr", "space_group": "P-1", "property": "spin–orbit splittings at the band edges", "method": {"name": "r²SCAN with spin–orbit coupling", "program": "dft", "known_error": "In our tests on 11 semiconductors with no atom heavier than tellurium, r²SCAN's split-off energies were typically 5% under the measured ones (in Carrier and Wei, arXiv:cond-mat/0403409), while its gaps are usually too narrow, and its spin splittings have had only one test against measurement (Sakano et al., arXiv:1205.3005)."}, "notes": ["The bands, and so the gap, were made self-consistent with spin–orbit coupling, with no atom moved.", "The crystal has an inversion, which with time reversal keeps every level twofold, so no band's spins are split.", "Coordinates of k are in the reciprocal axes of the conventional cell.", "The remaining notes are on the crystal's structure and ground state.", "The gap in r²SCAN+rVV10 is typically 20 to 30% too narrow, by our tests."], "values": {"r²SCAN_gap_without_the_coupling_eV": 1.41, "r²SCAN_gap_with_the_coupling_eV": 1.36, "valence_top_at": "near k = (0.42, 0.17, −0.33)", "conduction_bottom_at": "near k = (0.25, 0.17, −0.08)", "valence_spin_splitting_meV": 0, "valence_spin_splitting_coefficient_α_eV_Å": 0, "conduction_spin_splitting_meV": 0, "conduction_spin_splitting_coefficient_α_eV_Å": 0}, "structure": {"cell": {"a": 7.052, "b": 7.134, "c": 7.4, "alpha": 67.51, "beta": 71.23, "gamma": 62.19}, "sites": [["Zr", "2i", 0.1294, 0.2234, 0.5001], ["Se", "2i", 0.0521, 0.5947, 0.1822], ["Se", "2i", 0.2567, 0.4632, 0.6152], ["I", "2i", 0.4209, 0.8333, 0.7615], ["Br", "2i", 0.1583, 0.9886, 0.27]], "relaxed_in": "r²SCAN+rVV10", "starting_structure": "a calculated one from the Open Quantum Materials Database"}, "ground_state": {"method": "r²SCAN+rVV10", "program": "dft", "energy_above_hull_meV_per_atom": 0, "magnetic_order": "none"}, "notes_on_the_results": {"notes": ["Without the coupling, neither edge is a threefold level that lies clear of the other bands, so no split-off energy is given."]}, "run_times": {"this_property": ["r²SCAN single point (10 atoms, 48 k-points): 19 s on 4 vCPUs (Intel Xeon).", "r²SCAN single point (10 atoms, 150 k-points): 12 s on 16 vCPUs (Intel Xeon).", "r²SCAN single point with band energies, 2 runs (10 atoms, 48 k-points): 10 s (bands at 126 k-points) and 16 s (bands at 53 k-points) on 16 vCPUs.", "r²SCAN single point with band energies (10 atoms, 48 k-points, bands at 30 k-points): 36 s on 4 vCPUs (Intel Xeon).", "r²SCAN+SOC single point with band energies (10 atoms, 48 k-points, with a search for the band edges over many further k-points): 27 s on 16 vCPUs (Intel Xeon).", "Together these used 21 vCPU-minutes."]}}